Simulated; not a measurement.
{"material": "amorphous P₁₀Se₈₀Te₁₀", "nominal_atomic_percent": {"P": 10.0, "Se": 80.0, "Te": 10.0}, "how_its_cells_were_made": "A learned potential (a NEP) cooled 6 melts of about 100 atoms (starting temperature 1200 K) at 0.7 K/ps, under 0.3 GPa, and another, PET-MAD, annealed them. VASP, in r²SCAN+rVV10 without spin, then relaxed each glass's atoms and volume at 0 K. The melts were cooled under a load, which was chosen to bring six trial glasses near their measured densities. So fast a quench leaves more disorder than a real glass has, and the composition may really crystallise or unmix.", "cell": "Number 2 of 6. One cell's values scatter about the glass's.", "atoms_in_the_cell": {"P": 10, "Se": 80, "Te": 10}, "structure": {"method": "A learned potential's quench, last relaxed in r²SCAN+rVV10 by our DFT code.", "cubic_cell_side_angstrom": 14.538, "positions_angstrom": {"P": [[8.32, 7.33, 1.23], [12.28, 1.13, 4.7], [0.18, 2.06, 7.29], [13.33, 5.89, 12.43], [2.66, 8.4, 3.88], [5.11, 1.46, 5.49], [3.36, 8.33, 13.49], [14.24, 0.65, 14.31], [12.72, 2.67, 12.34], [12.57, 9.07, 4.65]], "Se": [[3.89, 3.86, 9.72], [3.18, 7.86, 8.08], [3.68, 10.4, 13.19], [2.96, 12.82, 1.44], [9.22, 9.45, 5.52], [3.88, 3.67, 13.5], [13.23, 1.65, 8.8], [9.55, 7.74, 12.78], [13.23, 4.78, 10.4], [12.31, 4.43, 13.83], [13.84, 9.21, 2.76], [1.43, 9.03, 7.0], [2.36, 10.21, 5.2], [0.49, 4.06, 6.72], [2.2, 1.06, 7.84], [10.02, 5.17, 7.68], [11.73, 6.46, 6.68], [9.06, 0.08, 1.08], [3.53, 9.13, 10.12], [3.25, 2.59, 6.1], [7.36, 5.36, 1.91], [0.69, 12.06, 0.75], [6.02, 2.87, 4.12], [8.98, 3.74, 1.29], [4.24, 11.76, 7.34], [4.65, 0.09, 9.82], [0.15, 10.46, 10.46], [12.0, 0.92, 13.63], [9.16, 6.76, 10.72], [9.21, 2.5, 4.94], [0.78, 11.96, 8.77], [9.67, 11.51, 6.51], [1.05, 5.88, 12.75], [6.48, 12.3, 12.43], [5.31, 5.56, 13.75], [13.24, 11.1, 5.47], [11.85, 11.22, 7.37], [8.89, 13.28, 9.77], [3.84, 6.83, 4.67], [0.39, 2.11, 12.65], [5.34, 12.42, 9.29], [8.42, 2.51, 10.27], [2.98, 14.07, 11.39], [3.35, 9.53, 2.04], [14.34, 0.61, 5.47], [2.27, 1.61, 2.87], [5.62, 12.29, 5.5], [11.93, 12.41, 12.06], [1.13, 8.2, 13.31], [8.73, 10.89, 0.61], [11.3, 2.66, 6.08], [0.41, 4.33, 1.29], [11.6, 5.88, 2.97], [4.9, 2.84, 11.56], [14.32, 6.56, 9.28], [4.47, 14.02, 4.42], [0.47, 13.26, 13.32], [6.07, 14.47, 13.17], [10.0, 0.77, 9.84], [9.57, 12.52, 2.15], [9.07, 8.59, 9.18], [0.7, 7.41, 3.38], [11.21, 13.81, 4.51], [7.33, 8.04, 13.82], [12.58, 7.86, 12.54], [12.32, 1.93, 2.62], [7.07, 8.32, 2.9], [4.36, 6.93, 12.0], [12.54, 7.81, 8.44], [12.33, 10.64, 10.63], [10.58, 9.48, 3.56], [9.33, 3.58, 12.1], [12.0, 11.06, 14.08], [5.88, 9.56, 10.21], [8.78, 12.34, 11.96], [5.34, 5.7, 9.17], [2.38, 3.91, 2.51], [8.07, 2.66, 14.0], [6.48, 0.92, 7.17], [4.17, 7.46, 0.91]], "Te": [[12.27, 12.57, 1.54], [13.32, 4.26, 3.37], [3.15, 0.62, 0.65], [8.13, 6.11, 6.13], [8.48, 0.18, 5.67], [6.49, 0.01, 1.18], [6.82, 8.32, 8.08], [5.94, 4.64, 6.77], [0.76, 14.23, 10.0], [6.52, 10.59, 1.86]]}}, "density": {"method": "The volume that VASP's r²SCAN+rVV10 gave after the learned potential's quench.", "known_error": "It was about 4% under the measured density in 32 chalcogenide glasses and films.", "g_per_cm3": 4.27}, "thermal_conductivity": {"method": "Calculated by the harmonic theory of Allen and Feldman, in r²SCAN+rVV10 without spin, by our plane-wave PAW DFT code. That relaxed the cell's atoms again at its volume, to 0.003 eV/Å, and found its force constants by perturbation theory, at 300 eV and Γ. They were interpolated to 4×4×4 wavevectors, with the long-ranged forces of the Born charges. A mode's diffusivity sums its couplings to the others by the heat flux, and we gave that sum's delta function a Gaussian's standard deviation of 0.36 meV, which is four spacings of the lower half of the modes. The modes have Bose–Einstein statistics, and the structure is frozen at every temperature. Anharmonicity, the long free paths of sound waves, any electrons' heat and a film's interfaces are left out.", "known_error": "It usually reads low, and it failed its check on changes. For about 35 chalcogenide glasses and films at room temperature, it gave a median of about 0.75 of the measured value, and 0.6 to 1.15 for eight in ten. Most bulk selenides read about 0.7, as did Ge₂Sb₂Te₅, the best-measured film, while one laboratory's films and two Te-rich glasses mostly read high. It followed the changes among bulk Ge–Ga–Se glasses, but among like tellurides it did worse than assuming none. Other temperatures are unchecked, and many such glasses soften or crystallise below 600 K.", "at_300_k_w_per_m_k": 0.126, "along_x_y_and_z_at_300_k_w_per_m_k": [0.134, 0.132, 0.114], "by_temperature_w_per_m_k": {"100 K": 0.118, "150 K": 0.123, "200 K": 0.125, "250 K": 0.126, "300 K": 0.126, "400 K": 0.127, "500 K": 0.127, "600 K": 0.127}}, "dielectric_response": {"method": "Perturbation theory in r²SCAN+rVV10 by our DFT code, on one shifted k-point, with the ions' part from the harmonic modes at Γ. One soft mode can dominate that part in a cell.", "known_error": "These weren't checked against measurements, and defect levels in a quenched cell's gap can inflate them. In 99 chalcogenide cells the electronic constant was a median 6% above that of a method in VASP, and the static one 9%. In this cell, the program warned that the k-points may be too few for this response.", "electronic_dielectric_constant": 8.67, "static_dielectric_constant": 14.3, "mean_born_charges_e": {"P": 1.92, "Se": -0.39, "Te": 1.2}}, "run_times": ["r²SCAN+rVV10 relaxation, perturbation theory with a field and Allen–Feldman sums in our DFT code (100 atoms): 1,267 s on 16 vCPUs (Intel Xeon)."]}